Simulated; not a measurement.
{"formula": "La2Mn3FeGe4", "space_group": "P-4m2", "property": "Bader charges", "method": {"name": "r²SCAN, with Bader's analysis of the density", "program": "our DFT code", "known_error": "In our tests on over 100 crystals, our DFT code's and VASP's mean charges of an element differed by 0.01 e in the median, and by about 0.3 e at most, in perchlorates, where our DFT code's match a calculation with all the electrons."}, "notes": ["Sites are numbered by element in the order of the structure's list, and are given only where an element's atoms differ by 0.05 e or more.", "A Bader charge is not an oxidation state: in a salt it's usually smaller, and in an alloy it also counts how the atoms share the space.", "Our own script averages the atoms' charges, and gives any maximum of the density on a bond between two like atoms of a non-metal or metalloid to those atoms.", "Electrons between the atoms, as in an electride, count as an atom's unless the density has a maximum there.", "The remaining notes are on the crystal's structure and ground state.", "r²SCAN puts the magnetic metals Cr, Fe and Co too low in energy beside many of their compounds, so one that has been made can seem unstable, most of all where that element is among its competing phases.", "r²SCAN can give a metal moments that are too large, or that the real one lacks, and can choose the wrong order."], "caution": "The crystal's structure or ground state is in some doubt; see the notes after the results.", "structure": {"cell": {"a": 4.226, "c": 10.853}, "sites": [["La", "2g", 0, 0.5, 0.2553], ["Mn", "1a", 0, 0, 0], ["Mn", "1b", 0.5, 0.5, 0], ["Mn", "1c", 0.5, 0.5, 0.5], ["Fe", "1d", 0, 0, 0.5], ["Ge", "2g", 0, 0.5, 0.6212], ["Ge", "2g", 0, 0.5, 0.8671]], "relaxed_in": "r²SCAN", "starting_structure": "a guess, made by putting other elements into another crystal's structure, and relaxing or resizing it with learned potentials"}, "values": {"mean_charges_e": {"La": 1.51, "Mn": 0.47, "Fe": 0.07, "Ge": -1.12}, "charges_of_unlike_sites_e": {"Ge1": -1.02, "Ge2": -1.23}, "mean_basin_volumes_Å3": {"La": 22.2, "Mn": 14.4, "Fe": 15.0, "Ge": 22.9}}, "ground_state": {"method": "r²SCAN", "program": "our DFT code", "energy_above_hull_meV_per_atom": 21, "magnetic_order": "antiferromagnetic", "kind_of_order_is_decided_in_this_method": false}, "notes_on_the_results": {"notes": ["The remaining notes are on the crystal's structure and ground state.", "The magnetic order is undecided, since the lowest states are too close to rank with confidence.", "In its magnetic order, a distortion shifts atoms by up to 0.03 Å, which is averaged out in the structure that is given."]}, "run_times": {"this_property": ["Our DFT code, r²SCAN single point with Bader charges (20 atoms, 288 k-points, spin-polarised): 2.4 min on 16 vCPUs (AMD EPYC)."]}}